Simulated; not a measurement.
{"formula": "Mg2GeS4", "space_group": "Pnma", "property": "point defect", "of": {"defect": "Ge on S's site", "site": ["S", "8d", 0.167, 0.5179, 0.2492]}, "method": {"name": "r²SCAN supercell at one k-point, searched from several starting structures in PBEsol, corrected for its size, and set against HSE06's band edges", "program": "VASP 6.6.1, with our DFT code for the band edges and the permittivity, and pydefect 0.10.1 for the correction", "known_error": "This sort of defect wasn't checked systematically, but donors' levels deeper than 0.1 eV were 0.4 eV from measured ones on average, and anion vacancies' 0.6 eV; formation energies were 0.5 eV off for Schottky and Frenkel pairs, nearly all in halides, and a like calculation of neutral oxygen vacancies was 0.8 eV off."}, "notes": ["The remaining notes are on the crystal's structure and ground state.", "The gap in r²SCAN is typically 20 to 30% too narrow, by our tests."], "caution": "Some of these results are doubtful; see the notes after them.", "values": {"host_band_gap_eV": 3.5, "stable_charges": [3, 2, 1, 0, -1, -2], "transition_levels": [{"charges": "+3/+2", "above_valence_band_eV": 0.85, "below_conduction_band_eV": 2.65}, {"charges": "+2/+1", "above_valence_band_eV": 1.39, "below_conduction_band_eV": 2.11}, {"charges": "+1/0", "above_valence_band_eV": 1.9, "below_conduction_band_eV": 1.59}, {"charges": "0/-1", "above_valence_band_eV": 2.55, "below_conduction_band_eV": 0.94}, {"charges": "-1/-2", "above_valence_band_eV": 3.3, "below_conduction_band_eV": 0.19}], "formation_energy_with_fermi_level_at_valence_band_top_eV": {"+4": -0.98, "+3": -1.03, "+2": -0.18, "+1": 1.21, "0": 3.11, "-1": 5.66, "-2": 8.97}, "formation_energy_with_fermi_level_in_mid_gap_eV": 2.96, "growth_for_these_energies": {"favours_the_defect": "most", "chemical_potentials_from_elements_at_0_K_eV": {"Ge": 0.0, "S": -0.73}, "in_equilibrium_with": ["elemental Ge", "solid MgS from the Materials Project"]}, "opposite_growth": {"chemical_potentials_from_elements_at_0_K_eV": {"Ge": -1.47, "S": 0.0}, "in_equilibrium_with": ["elemental S", "solid MgS from the Materials Project"], "adds_to_formation_energy_eV": 2.21}, "unpaired_electrons": {"+3": 1, "+2": 0, "+1": 1, "0": 2, "-1": 1, "-2": 0}, "capture_of_a_carrier": {"charge_before": 0, "captures": "hole", "zero_phonon_line_eV": 1.9, "relaxation_energy_eV": 0.95, "mean_phonon_energy_meV": 20, "huang_rhys_factor": 48.0, "classical_barrier_to_nonradiative_capture_eV": 0.24, "emission_peak_if_radiative_eV": 0.96, "emission_width_at_300_K_eV": 0.53}}, "structure": {"cell": {"a": 12.83, "b": 7.463, "c": 6.024}, "sites": [["Mg", "4a", 0, 0, 0], ["Mg", "4c", 0.2307, 0.25, 0.4957], ["Ge", "4c", 0.4107, 0.25, 0.913], ["S", "4c", 0.0685, 0.25, 0.744], ["S", "4c", 0.4075, 0.25, 0.2763], ["S", "8d", 0.167, 0.5179, 0.2492]], "relaxed_in": "r²SCAN", "starting_structure": "a calculated one from the Materials Project"}, "ground_state": {"method": "r²SCAN", "program": "our DFT code", "energy_above_hull_meV_per_atom": 0, "magnetic_order": "none"}, "notes_on_the_results": {"notes": ["Charges from +4 to −2 were calculated, in a supercell of 56 atoms whose images lie 9.6 Å apart. There, at one mean-value k-point, away from Γ, VASP relaxed 25 defect structures with PBEsol, and then, with r²SCAN, the best at each charge that the defect held. A relaxation stops, often at its first step in the second functional, once it is predicted to gain under 4 meV more in the first or 8 meV in the second, and that gain is counted. One that runs out of steps may have up to 50 meV left. The size correction (after Kumagai and Oba) uses a static permittivity of 8.8 to 10.0 by axis. Of three sites it is on the one that is lowest at a charge of −2, by 0.38 and 0.54 eV in PBEsol. Its other charges were started only there, and on another site its levels may differ.", "Aligned by the mean electrostatic potential, HSE06's valence-band top lies 0.46 eV below r²SCAN's, and its conduction-band bottom 0.24 eV above r²SCAN's, whose gap is 2.80 eV with the supercell's settings. Unless it is said below, a deep level stays put while those edges move, so its depth changes by that edge's shift.", "At a charge of −2, it has 1 Ge at 2.32 Å and 3 Mg at 2.59 to 2.71 Å, where S had 1 Ge at 2.23 Å and 3 Mg at 2.62 to 2.66 Å, and lies 0.3 Å off the site. At a charge of −1, with one unpaired electron and 64% of the atoms' spin on one Ge, it has 1 Ge at 2.38 Å and 3 Mg at 2.61 to 2.88 Å, where S had 1 Ge at 2.23 Å and 3 Mg at 2.62 to 2.66 Å, and lies 0.3 Å off the site. At a charge of 0, with two unpaired electrons and 64% of the atoms' spin on one Ge, it has 1 Ge at 2.43 Å and 3 Mg at 2.71 to 2.90 Å, where S had 1 Ge at 2.23 Å and 3 Mg at 2.62 to 2.66 Å, and lies 0.3 Å off the site. At a charge of +1, with one unpaired electron and 62% of the atoms' spin on one Ge, it has 1 S at 2.44 Å, 1 Ge at 2.52 Å and 2 Mg at 2.67 to 2.89 Å, where S had 1 Ge at 2.23 Å and 3 Mg at 2.62 to 2.66 Å (of which 1 Mg is now 3.61 Å away), and lies 0.9 Å off the site. At a charge of +2, it has 3 S at 2.38 to 2.46 Å, where S had 1 Ge at 2.23 Å and 3 Mg at 2.62 to 2.66 Å (of which 3 Mg are now 3.25 to 3.79 Å away and 1 Ge is now 3.42 Å away), and lies 1.8 Å off the site, and one Mg atom has moved 1.3 Å away from the defect's site.", "At a charge of +4 it or the atoms near it can rearrange, but the best such structure that was found misses being stable by 0.05 eV where it comes nearest: it has 3 S at 2.35 to 2.43 Å, where S had 1 Ge at 2.23 Å and 3 Mg at 2.62 to 2.66 Å (of which 3 Mg are now 3.14 to 3.91 Å away and 1 Ge is now 4.20 Å away), and lies 1.9 Å off the site, and one Mg atom has moved 1.2 Å away from the defect's site.", "At a charge of 0 the defect can capture a hole from the valence-band top, which frees 1.90 eV. The atoms then move, by 8.7 amu^½ Å in mass-weighted distance, and give 0.95 eV to phonons, so the emission peaks at 0.96 eV. Of that relaxation, 0.17 eV is the correction for the cell's size, mostly for the ions' polarisation beyond it. The motion and its forces are only those within the cell. By the forces that set off that motion, the phonons' mean energy is 20 meV, and so the Huang–Rhys factor is 48. That makes the band 0.32 eV wide at half its height in the cold, and 0.53 eV at 300 K. The two states' parabolas cross 0.24 eV up, which is the classical barrier to capture without light. Any error in HSE06's gap passes into these energies. Stiff modes rule the phonons' mean energy, so the Huang–Rhys factor is a lower bound. In our tests in GaN, this method's emission peaks were 0.15 to 0.9 eV too low.", "That near the conduction-band bottom, and at so high a charge, (−1/−2) may not lie in the gap at all, given the error of the correction for the cell's size.", "With the Fermi level less than 0.34 eV above the valence-band top its energy is below zero, so it would form until it had pushed the Fermi level back.", "The size correction reaches 2.6 eV, so the energy at a charge of +4 is less sure. The level (−1/−2) lies inside r²SCAN's own conduction band, and would leave the gap if it moved with that edge to HSE06's. By this method, the last electron at a charge of −2 is bound hardly more deeply, if at all, than one that traps itself in the perfect crystal, which gains perhaps 0.16 eV with its self-interaction avoided. So it may belong or pass to the host, and that charge may not be stable. Its structure at a charge of +3 isn't described here, and may differ by bonds that are broken or made. Each charge's spin was chosen at a k-point that splits degenerate levels, and in PBEsol unless another came close there, so a higher one may be the true one. Only the nearest neighbours are listed, so longer bonds may be left out. HSE06 often makes so wide a gap too narrow, by a few tenths of an eV or, in the widest, by over 2 eV, so levels may lie further from one edge or both than is given, and one just inside the true gap may be missed. The edges' error also passes into the formation energies of charged states, and of those with a shallow or localised carrier."]}, "run_times": {"this_property": ["Our DFT code, r²SCAN single point (28 atoms, 18 k-points): 12 s on 4 vCPUs (AMD EPYC).", "Our DFT code, HSE06 single point with band energies (28 atoms, 18 k-points, bands at 1 k-point): 98 s on 32 vCPUs (AMD EPYC).", "Our DFT code, r²SCAN single point with band energies (28 atoms, 32 k-points, bands at 4 k-points): 22 s on 4 vCPUs (AMD EPYC).", "Our DFT code, r²SCAN DFPT Γ-point phonons, permittivity and Born charges with their ground state (28 atoms, 36 k-points, further k-points of its own for the field's response): 2.9 min on 16 vCPUs (AMD EPYC).", "pydefect, finite-size charge corrections, 28 runs: 2 to 3 s each on 4 vCPUs, summing to 58 s.", "Its runs, timed or not, include those on the perfect crystal, and any on an element, but not those behind its hull of competing phases."]}}